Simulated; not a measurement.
{"formula": "CrTa2O6", "space_group": "P4_2/mnm", "property": "orbital make-up of the electronic states", "method": {"name": "r²SCAN+U (U = 1 eV on Cr), with Löwdin's projections of the states", "program": "our DFT code", "known_error": "In our tests on eleven compounds of Cr to Ni, VASP's U, which acts on other orbitals than our DFT code's, gave the d states 1 to 9 points more of the valence edge, in one made the lowest empty state another band's, and moved the d states' centre up by up to 0.4 eV and the anion's p down by up to 0.6 in the five where those were compared, while another choice of orbitals often changes a share by 10 to 60% of itself."}, "notes": ["Our DFT code projects the states on free atoms' orbitals, made orthogonal by Löwdin's method, and our own script averages over energy, so counts and shares are approximate.", "A shell's centre is the mean energy of the middle 80% of its filled states, over all its element's atoms, and its marks are the means around their 10% and 90% points. Its count includes its share of the bonds, so a formally empty shell has one too.", "What a shell has below the lowest energy that is counted, as in the 2s bands of N, O and F, is left out, so its count can be short.", "Energies are from the Fermi level, and states are counted down to −12 eV. A shell may have gaps between its marks, so its centre is a mean and needn't be a level. Weight in a distant band can pull a mark far out, and the centre too.", "The U lowers the filled states of the shell that it acts on and raises the empty ones, so these figures depend on its size.", "Densities of states are of both spins, and are converged to about 5%, except beside narrow peaks and in dips. Those at the Fermi level are averaged over about 0.1 eV, so beside a steep edge they take in its tail.", "The rest of the states lies in shells that aren't named, such as most elements' outer s, or in no orbital, as between the atoms. Most metals' empty p shells aren't projected on, so their neighbours' counts and shares take in part of that weight.", "These states are calculated without spin–orbit coupling, which would split Ta 5d.", "The remaining notes are on the crystal's structure and ground state.", "r²SCAN+U can choose the wrong magnetic order, or give one to a crystal that really has none."], "caution": "The crystal's structure or ground state is in some doubt; see the notes after the results.", "values": {"filled_shells": {"Cr 3d": {"electrons_per_atom": 4.2, "centre_eV": -4.05, "lower_mark_eV": -7.7, "upper_mark_eV": -1.8}, "Ta 5d": {"electrons_per_atom": 2.4, "centre_eV": -7.24, "lower_mark_eV": -9.0, "upper_mark_eV": -2.3}, "O 2p": {"electrons_per_atom": 4.9, "centre_eV": -6.4, "lower_mark_eV": -8.6, "upper_mark_eV": -4.5}}, "states_at_the_fermi_level_per_eV_per_atom": 0.21, "mean_states_per_eV_per_atom_in_ranges_from_the_fermi_level": {"−1.5 to 0 eV": 0.074, "−0.3 to 0 eV": 0.17, "0 to 0.3 eV": 0.29, "0 to 1.5 eV": 0.58}, "shares_at_the_fermi_level_percent": {"Ta 5d": 55, "Cr 3d": 29, "O 2p": 11, "the rest": 5}, "states_at_the_fermi_level_per_eV_per_atom_of_its_element": {"Cr 3d": 0.56, "Ta 5d": 0.52, "O 2p": 0.037}}, "structure": {"cell": {"a": 4.717, "c": 9.171}, "sites": [["Cr", "2a", 0, 0, 0], ["Ta", "4e", 0, 0, 0.3348], ["O", "4f", 0.3053, 0.3053, 0], ["O", "8j", 0.3007, 0.3007, 0.3293]], "relaxed_in": "r²SCAN+U (U = 1 eV on Cr)", "starting_structure": "a calculated one from the Materials Project"}, "ground_state": {"method": "r²SCAN+U", "program": "our DFT code", "energy_above_hull_meV_per_atom": 27, "magnetic_order": "ferromagnetic", "kind_of_order_is_decided_in_this_method": false}, "notes_on_the_results": {"notes": ["Within 1.5 eV of the Fermi level the density of states, per eV and atom and averaged over about 0.1 eV, is highest (0.80) at +1.30 eV. Unaveraged, it is under 0.002, as in a gap or a very light band, from about −2.48 to −1.08 eV.", "The remaining notes are on the crystal's structure and ground state.", "The lowest calculated mixture of competing phases rests on the fitted energy of Cr, with which that metal's compounds are usually off by 0.1 eV for each of its atoms, and seldom by over 0.3. Alloys and other metal-rich compounds of Cr are left out in r²SCAN+U, and one of them might lower the mixture.", "The magnetic order is undecided, since the lowest states are too close to rank with confidence.", "The electrons with a U may settle in several states, and this is the lowest that a search found in this cell.", "The crystal comes out as a metal with its U, which suits insulators: a U favours moments, and an order of charges or orbitals that would open a gap can be missed."]}, "run_times": {"this_property": ["Our DFT code, r²SCAN+U single point with density of states (18 atoms, 256 k-points, 1,372-point k-mesh for the density of states, spin-polarised): 75 s on 16 vCPUs (Intel Xeon)."]}}